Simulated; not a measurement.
{"formula": "YFe4Si2", "space_group": "Pnnm", "property": "phonon-limited electrical resistivity", "method": {"name": "An attempt at harmonic phonons and their coupling to each spin's electrons by linear response in PBEsol, without spin–orbit coupling, and then at the Boltzmann equation with the spins held as they came out, whose result our own script scales to the converged plasma energies", "program": "dft"}, "notes": ["Magnons and disorder of the spins are left out. They add to the resistivity and mix the two spins' currents, the more so the nearer the ordering temperature is, which isn't calculated here.", "These numbers are for spins that are held in order, which can itself make directions differ. If the real crystal orders only below 300 K, or not at all, then at 300 K its current isn't polarised, and any disordered moments may scatter more than the phonons do.", "It's in PBEsol since we don't run r²SCAN's linear response on magnets.", "The remaining notes are on the crystal's structure and ground state.", "r²SCAN puts the magnetic metals Cr, Fe and Co too low in energy beside many of their compounds, so one that has been made can seem unstable, most of all where that element is among its competing phases.", "r²SCAN can give a metal moments that are too large, or that the real one lacks, and can choose the wrong order."], "caution": "Some of these results are doubtful; see the notes after them.", "structure": {"cell": {"a": 6.528, "b": 7.627, "c": 4.002}, "sites": [["Y", "2a", 0, 0, 0], ["Fe", "4g", 0.1472, 0.3772, 0], ["Fe", "4g", 0.4434, 0.1518, 0], ["Si", "4g", 0.2451, 0.6845, 0]], "relaxed_in": "r²SCAN", "starting_structure": "a calculated one from the Materials Project"}, "values": {"resistivity_300K_microohm_cm": null}, "measured": ["The measured Néel temperature is 76 K, by magnetic and heat-capacity measurements, for the crystal whose published structure has space group P4_2/mnm (quoted by Schobinger-Papamantellos et al., Journal of Magnetism and Magnetic Materials, 2012)."], "ground_state": {"method": "r²SCAN", "program": "dft", "energy_above_hull_meV_per_atom": 31, "magnetic_order": "ferromagnetic", "kind_of_order_is_decided_in_this_method": false}, "notes_on_the_results": {"notes": ["No value is given. PBEsol loses or turns 63% of its moments, so the response would be of another state than the ground state's. Either state may be the real one.", "The run's numbers follow all the same. They may be far off.", "The DFT code relaxed the crystal again in PBEsol, starting from the ground state's magnetic order, where its volume is 9.4% smaller, its cell's proportions change by 14% and its atoms move by up to 0.29 Å. The moments within its atoms' spheres are 62% below the ground state's, and its net moment is 3.32 μB per formula unit, against the ground state's 9.16. Linear response gave its harmonic phonons and their coupling to each spin's electrons, on a mesh that stands for a supercell 11 Å wide.", "With the spins held as they came out, the Boltzmann equation gives a perfect crystal 48.3 μΩ cm from phonons at 300 K, as the inverse of its mean conductivity. It is 60.7 along a, 55.6 along b and 36.2 along c. The mean free path, weighted by the current, is 4.69 nm.", "Carriers, in PBEsol: those of the majority spin have a plasma energy of 1.99 eV and 0.30 states per eV per atom, with λ = 0.38 and λ_tr = 0.30. Those of the minority have a plasma energy of 1.95 eV and 0.41 states per eV per atom, with λ = 0.63 and λ_tr = 0.56. λ_tr counts each collision by how much it turns the current.", "By Ziman's formula, each spin's conductivity goes as its plasma energy squared over λ_tr. If only phonons scatter, and no collision flips a spin, the current's spin polarisation is then +31% in the mean over directions, and runs from +15% to +57% with the direction.", "By Drude's formula, the resistivity is scaled from the plasma energies on the Fermi surface's mesh to the converged ones. On half as many points along each axis of that mesh, it differs by up to 5%. For any spin that carries much of the current, the full mesh's density of states is within 3% of the converged one. The phonons' own mesh wasn't refined. At q = (0, 0, 0.5), q = (0, 0.5, 0), q = (0, 0.5, 0.5), q = (0.5, 0, 0.5), q = (0.5, 0.5, 0) and q = (0.5, 0.5, 0.5) in the reciprocal axes of the cell that is given, where a distortion would double the primitive cell, the phonons are merely interpolated, so an instability there could be missed.", "The remaining notes are on the crystal's structure and ground state.", "The crystal's relaxation began in space group P4_2/mnm with 14 atoms in the primitive cell, and didn't keep that symmetry."], "on_the_method": {"known_error": "It leaves out magnons and disorder of the spins, and in our tests it gave 0.24 to 0.79 times the measured resistivities of seven magnets that are ordered at 300 K, and Fe's current a polarisation of 21%, against 77% measured in a film (arXiv:2412.20531). Those runs had passed the checks that this one failed."}}, "run_times": {"this_property": ["PBEsol single point (14 atoms, 54 k-points, spin-polarised): 24 s on 4 vCPUs (Intel Xeon Platinum 8259CL).", "PBEsol relaxation, 3 runs (14 atoms, spin-polarised): from 17 s (200 k-points, 11 steps) to 35 s (500 k-points, 2 steps) on 16 vCPUs, summing to 72 s.", "PBEsol DFPT electron–phonon coupling with its ground state and Boltzmann resistivity (14 atoms, 324 k-points, 12-point q-mesh, 6,144-point fine k- and q-mesh, spin-polarised): 2.8 h on 60 vCPUs (Intel Xeon).", "Together these used 166 vCPU-hours."]}}